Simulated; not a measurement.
{"formula": "C6H5AsN2S2", "space_group": "P-1", "property": "spin–orbit splittings at the band edges", "method": {"name": "r²SCAN with spin–orbit coupling", "program": "dft", "known_error": "In our tests on 11 semiconductors with no atom heavier than tellurium, r²SCAN's split-off energies were typically 5% under the measured ones (in Carrier and Wei, arXiv:cond-mat/0403409), while its gaps are usually too narrow, and its spin splittings have had only one test against measurement (Sakano et al., arXiv:1205.3005)."}, "notes": ["The bands, and so the gap, were made self-consistent with spin–orbit coupling, with no atom moved.", "The crystal has an inversion, which with time reversal keeps every level twofold, so no band's spins are split.", "Coordinates of k are in the reciprocal axes of the conventional cell."], "caution": "The crystal's structure or ground state is in some doubt; see the notes after the results.", "values": {"r²SCAN_gap_without_the_coupling_eV": 1.51, "r²SCAN_gap_with_the_coupling_eV": 1.51, "valence_top_at": "zone-boundary point k = (0.5, 0, 0)", "conduction_bottom_at": "zone-boundary point k = (0.5, −0.5, 0)", "valence_spin_splitting_meV": 0, "valence_spin_splitting_coefficient_α_eV_Å": 0, "conduction_spin_splitting_meV": 0, "conduction_spin_splitting_coefficient_α_eV_Å": 0}, "structure": {"cell": {"a": 5.029, "b": 8.313, "c": 9.779, "alpha": 101.22, "beta": 92.08, "gamma": 94.59}, "sites": [["C", "2i", 0.0796, 0.4898, 0.1758], ["C", "2i", 0.0835, 0.7298, 0.3603], ["C", "2i", 0.1313, 0.3448, 0.5822], ["C", "2i", 0.1357, 0.5844, 0.7669], ["C", "2i", 0.1877, 0.6478, 0.2385], ["C", "2i", 0.2418, 0.5014, 0.6466], ["H", "2i", 0.1614, 0.4241, 0.0818], ["H", "2i", 0.1713, 0.8512, 0.4114], ["H", "2i", 0.2112, 0.2807, 0.4872], ["H", "2i", 0.2192, 0.707, 0.816], ["H", "2i", 0.4091, 0.5608, 0.603], ["As", "2i", 0.4696, 0.7472, 0.1397], ["N", "2i", 0.255, 0.8872, 0.0658], ["N", "2i", 0.4335, 0.1088, 0.2831], ["S", "2i", 0.2369, 0.0628, 0.1513], ["S", "2i", 0.3627, 0.0299, 0.6859]], "relaxed_in": "r²SCAN+rVV10", "starting_structure": "a measured one from the Crystallography Open Database"}, "ground_state": {"method": "r²SCAN+rVV10", "program": "dft", "energy_above_hull_meV_per_atom": 341, "magnetic_order": "none"}, "notes_on_the_results": {"notes": ["Without the coupling, neither edge is a threefold level that lies clear of the other bands, so no split-off energy is given.", "The remaining notes are on the crystal's structure and ground state.", "In our tests on crystals of molecules, so narrow a gap in r²SCAN+rVV10 was typically 25 to 40% narrower than HSE06's, which may itself be too narrow."]}, "run_times": {"this_property": ["r²SCAN single point, 2 runs (32 atoms): 6 s (24 k-points) and 17 s (108 k-points) on 16 vCPUs (AMD EPYC).", "r²SCAN single point with band energies, 2 runs (32 atoms, 24 k-points): 10 s (bands at 115 k-points) and 13 s (bands at 60 k-points) on 16 vCPUs (AMD EPYC).", "r²SCAN+SOC single point with band energies (32 atoms, 24 k-points, with a search for the band edges over many further k-points): 19 s on 16 vCPUs (AMD EPYC).", "Together these used 17 vCPU-minutes."]}}